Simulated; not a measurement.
{"formula": "BaMgO2", "space_group": "P4/nmm", "property": "point defect", "of": {"defect": "Ba on Mg's site"}, "method": {"name": "DD-RSH-CAM supercell at one k-point, with the atoms held where r²SCAN left them after a search in PBEsol, and corrected for its size", "program": "VASP 6.6.1, with our DFT code for the band gap and the permittivities, and pydefect 0.10.1 for the correction"}, "notes": ["Charges from +2 to −2 were calculated, in a supercell of 64 atoms whose images lie 11.1 Å apart. There, at one mean-value k-point, away from Γ, VASP relaxed 17 defect structures with PBEsol, and then, with r²SCAN, the best at each charge that the defect held. A relaxation stops, often at its first step in the second functional, once it is predicted to gain under 4 meV more in the first or 8 meV in the second, and that gain is counted. One that runs out of steps may have up to 50 meV left. The size correction (after Kumagai and Oba) uses a static permittivity of 19.3 to 19.4 by axis.", "An electron that might trap itself beside it wasn't sought. This Ba has no valence electron left to give once the defect's charge is 0, so at +2 the further holes are on the host's atoms. Only the nearest neighbours are listed, so longer bonds may be left out.", "The remaining notes are on the crystal's structure and ground state.", "The gap in r²SCAN is typically 20 to 30% too narrow, by our tests."], "caution": "Some of these results are doubtful; see the notes after them.", "structure": {"origin_choice": 2, "cell": {"a": 3.935, "c": 7.799}, "sites": [["Ba", "2c", 0.25, 0.25, 0.3227], ["Mg", "2c", 0.25, 0.25, 0.921], ["O", "2a", 0.75, 0.25, 0], ["O", "2c", 0.25, 0.25, 0.6609]], "relaxed_in": "r²SCAN", "starting_structure": "a calculated one from the Alexandria database"}, "values": {"host_band_gap_eV": 5.67, "stable_charges": [2, 0], "further_charges_may_be_stable": true, "transition_levels": [{"charges": "+2/0", "above_valence_band_eV": 1.55, "below_conduction_band_eV": 4.12}]}, "ground_state": {"method": "r²SCAN", "program": "our DFT code", "energy_above_hull_meV_per_atom": 35, "magnetic_order": "none"}, "notes_on_the_results": {"notes": ["VASP then ran DD-RSH-CAM on five of the defect's structures and on the perfect cell, with the atoms held. Those are the states that were stable in r²SCAN or might become so, and the hybrid hasn't tested any other charge. The valence-band top is the perfect cell's highest level, moved by r²SCAN's step from its k-point to the true top, and the gap of 5.7 eV is DD-RSH-CAM's by our DFT code. DD-RSH-CAM's share of exact exchange falls from 100% at short range to 27% at long range, which is the inverse of the crystal's electronic permittivity, and is half way between at 0.3 Å.", "As the Fermi level rises through the gap, the defect's charge goes from +2 to 0. (+2/0) lies 1.55 eV above the valence-band top and 4.12 eV below the conduction-band bottom. It takes more than one electron at once, but there the charge +1 lies 0.06 eV higher, so near that a negative U isn't shown. No negative state was found to be stable in the gap (though the crossing (0/−2) lies only 0.14 eV inside the conduction band).", "Counting from the valence-band top, the study from r²SCAN's energies, in HSE06's gap of 4.2 eV, has (+1/0) at 0.87 eV. That puts (+1/0) 3.31 eV below HSE06's conduction-band bottom. That study's energy at a charge of +1 isn't plain r²SCAN's, whose self-interaction tends to spread a carrier. The trapped hole's energy is taken from its orbital, as calculated in the same structure without that carrier.", "At a charge of 0, it has 5 O at 2.38 to 2.46 Å, where Mg had 5 O at 2.03 to 2.06 Å. At a charge of +2, it has 5 O at 2.46 to 2.54 Å, where Mg had 5 O at 2.03 to 2.06 Å, and lies 0.4 Å off the site, and one O atom has moved 3.4 Å off its site, and two O have formed a bond of 1.46 Å.", "At a charge of +2, DD-RSH-CAM leaves a force of 1.4 eV/Å, net of any in the perfect cell, on an atom, so that state might gain up to some tenths of an eV by relaxing. With self-interaction taken out, the study in r²SCAN traps a hole 0.87 eV from the valence-band top, at a charge of +1. Methods can differ by half an eV or more on such a carrier, even on one structure.", "In the study in r²SCAN, the last hole at a charge of +2 is bound hardly more deeply, if at all, than one that traps itself in the perfect crystal, which gains 0.67 eV with its self-interaction avoided. So it may belong or pass to the host, and that charge may not be stable. In our tests on nine oxides of Zn, Cd or main-group metals, DD-RSH-CAM's gap was always wider than the measured one, by 0.7 eV on average. So this gap may be too wide, and levels may lie nearer one edge or both than is given."], "on_the_method": {"known_error": "This sort of defect wasn't checked systematically, but donors' levels deeper than 0.1 eV were 0.4 eV from measured ones on average, and anion vacancies' 0.2 eV."}}, "run_times": {"this_property": ["Our DFT code, r²SCAN DFPT permittivity and Born charges with their ground state (8 atoms, 64 k-points, further k-points of its own for the field's response): 19 s on 4 vCPUs (AMD EPYC).", "Our DFT code, RPA@r²SCAN dielectric matrix at one q-point with its ground state (8 atoms, 4 k-points, 1,084 empty bands, 150 eV screening cutoff): 19 s on 16 vCPUs (Intel Xeon).", "Our DFT code, DD-RSH-CAM single point (8 atoms, 75 k-points): 23 s on 16 vCPUs (Intel Xeon).", "Our DFT code, DD-RSH-CAM's screened stand-in single point with band energies (8 atoms, 75 k-points, bands at 3 k-points): 35 s on 16 vCPUs (Intel Xeon).", "Our DFT code, r²SCAN single point (8 atoms, 64 k-points): 3 s on 4 vCPUs (AMD EPYC).", "Our DFT code, HSE06 single point with band energies (8 atoms, 75 k-points, bands at 3 k-points): 34 s on 16 vCPUs (Intel Xeon).", "Our DFT code, r²SCAN single point with band energies (8 atoms, 144 k-points, bands at 4 k-points): 4 s on 4 vCPUs (AMD EPYC).", "Our DFT code, r²SCAN DFPT Γ-point phonons, permittivity and Born charges with their ground state (8 atoms, 64 k-points, further k-points of its own for the field's response): 36 s on 4 vCPUs (AMD EPYC).", "pydefect, finite-size charge corrections, 26 runs: 2 to 3 s each on 4 vCPUs, summing to 55 s.", "Its runs, timed or not, include those on the perfect crystal, and the semilocal search for the defect's structures."]}}